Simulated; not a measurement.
{"formula": "In2Sn2Bi", "space_group": "I4/mmm", "property": "electric field gradients and quadrupole couplings", "method": {"name": "r²SCAN+rVV10", "program": "dft", "known_error": "In our tests on 74 crystals, 83 quadrupole couplings of various elements lay typically 10% from the measured ones, and within 25% four times in five, though small ones can be far off."}, "notes": ["The gradients are for atoms at rest. Vzz is the tensor's principal value of largest size. A coupling is the size of eQVzz/h, for the isotope's tabulated quadrupole moment Q (Stone, IAEA, INDC(NDS)-0833, 2021, and for Bi arXiv:2503.19488). The gradients are calculated with harder PAW data than usual, which can change the gradients at elements other than Bi by about a tenth.", "Spin–orbit coupling is left out, which can move the gradients at and beside In, Sn and Bi. In our tests it moved some heavy elements' by next to nothing, and Bi's in Bi₂Se₃ by over half."], "caution": "Some of these results are doubtful; see the notes after them.", "structure": {"cell": {"a": 3.502, "c": 22.437}, "sites": [["In", "4e", 0, 0, 0.3947], ["Sn", "4e", 0, 0, 0.2032], ["Bi", "2a", 0, 0, 0]], "relaxed_in": "r²SCAN+rVV10", "starting_structure": "a calculated one from the Alexandria database"}, "values": {"sites": {"In": {"Vzz_1e21_V_per_m2": -1.71, "asymmetry": 0.0, "isotope": "115In", "quadrupole_coupling_size_MHz": 31.8, "highest_NQR_line_MHz": 5.31}, "Sn": {"Vzz_1e21_V_per_m2": -3.58, "asymmetry": 0.0}, "Bi": {"Vzz_1e21_V_per_m2": -24.0, "asymmetry": 0.0, "Vzz_axis": "along c", "isotope": "209Bi", "quadrupole_coupling_size_MHz": 245, "highest_NQR_line_MHz": 40.8}}}, "ground_state": {"method": "r²SCAN+rVV10", "program": "dft", "energy_above_hull_meV_per_atom": 117, "magnetic_order": "none"}, "notes_on_the_results": {"notes": ["By Löwdin's projections, Bi's p orbital along the axis of Vzz holds 1.06 electrons, and the two across it 0.97 each on average. These counts move charge from anions to cations, so they compare only between sites with like neighbours, and to about 0.03 electron. In our tests an imbalance of under 0.2 electron followed the gradient poorly.", "At In and Sn, a coarser mesh of k-points may change the gradient by up to a quarter, or by 0.04 × 10²¹ V/m² where it is small."]}, "run_times": {"this_property": ["r²SCAN+rVV10 single point with electric field gradients (5 atoms, 3,125 k-points, 800 eV cutoff): 21 s on 16 vCPUs (AMD EPYC).", "r²SCAN+rVV10 single point with electric field gradients (5 atoms, 1,600 k-points, 800 eV cutoff): 57 s on 4 vCPUs (AMD EPYC).", "r²SCAN+rVV10 single point (5 atoms, 675 k-points): 17 s on 4 vCPUs (AMD EPYC).", "Together these used 11 vCPU-minutes."]}}